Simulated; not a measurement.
{"formula": "RbK2IrO2", "space_group": "Pnnm", "property": "relaxed structure and formation energy", "method": {"name": "r²SCAN", "program": "dft", "known_error": "On oxides and halides in our tests, it missed measured formation enthalpies by 0.07 eV per atom and volumes by 1% on average. Its competing phases and elements may have used any of our builds. Put on one zero, their energies agreed within 0.13 meV per atom in nine of ten, but about one magnetic run in fifty ended in another state."}, "notes": ["A learned potential took the relaxation's first steps, and DFT finished it. No distortion of lower symmetry was looked for, except any that an order of spins or orbitals brings, so the crystal may be unstable against one.", "The values with spin–orbit coupling rest on a further run, with no atom moved and the spins started along c. All the others leave it out.", "The hull is built from a list of measured and predicted phases of these elements, in the same method. Most of those were relaxed by a learned potential and then loosely by DFT, which in a few left the potential's cell as it was.", "In our tests the cohesive energies of 22 transition metals missed by 0.4 eV per atom on average, and a compound carries its elements' errors in proportion.", "The formation energy is relative to bcc Rb, bcc K, fcc Ir and O₂ molecules.", "Our list of phases has no other structure of this formula, so none was compared.", "Its gap is called direct or indirect in the zone of the magnetic cell, which is twice as large as the crystal's primitive cell and folds its bands.", "With spin–orbit coupling a gap in r²SCAN is usually too narrow, so it needn't be nearer the real one than the gap without.", "The magnetic orders were compared without spin–orbit coupling, which is strong on Ir, and can change which is lowest.", "r²SCAN can choose the wrong magnetic order, or give one to a crystal that really has none."], "caution": "Some of these results are doubtful; see the notes after them.", "structure": {"cell": {"a": 5.837, "b": 10.552, "c": 4.566}, "sites": [["Rb", "2a", 0, 0, 0], ["K", "4g", 0.4133, 0.2297, 0], ["Ir", "2c", 0, 0.5, 0], ["O", "4g", 0.2326, 0.6243, 0]], "relaxed_in": "r²SCAN", "before_relaxation": {"source": "a calculated one from the Alexandria database", "space_group": "Pnnm", "cell": {"a": 5.93, "b": 10.88, "c": 4.624}, "sites": [["Rb", "2a", 0, 0, 0], ["K", "4g", 0.4327, 0.223, 0], ["Ir", "2c", 0, 0.5, 0], ["O", "4g", 0.2274, 0.6236, 0]]}}, "values": {"formation_energy_eV_per_atom": -1.038, "energy_above_hull_meV_per_atom": 49, "cohesive_energy_eV_per_atom": 3.58, "band_gap_eV": 1.77, "gap_is_direct": true, "least_direct_gap_eV": 1.77, "density_g_per_cm3": 4.58, "volume_Å3_per_atom": 23.43, "magnetic_order": "antiferromagnetic", "kind_of_order_is_decided_in_this_method": true, "net_moment_μB_per_formula_unit": 0.0, "formation_energy_with_spin_orbit_eV_per_atom": -1.031, "band_gap_with_spin_orbit_eV": 1.64, "dimensions_of_bonding": 3, "is_polar": false, "nearest_neighbours_Å": {"Ir–O": 1.89, "K–O": 2.58, "Rb–O": 3.06}, "neighbours": {"Rb": "4 O at 3.06 Å [RbO₄ square, angles 84 to 96°]", "K": "3 O (1 at 2.58 and 2 at 2.68 Å) [KO₃ trigonal plane]", "Ir": "2 O at 1.89 Å (180° apart)", "O": "1 Ir at 1.89 Å, 3 K (1 at 2.58 and 2 at 2.68 Å) and 2 Rb at 3.06 Å [OIrK₃Rb₂ octahedron, angles 73 to 117°]"}, "shortest_distances_of_other_pairs_Å": {"K–Ir": 3.37, "Rb–K": 3.42, "Rb–Ir": 3.71, "K–K": 3.73}, "lowest_mixture_of_other_formulas": [{"formula": "K2O", "space_group": "Fm-3m", "share_of_atoms": 0.5, "formation_energy_eV_per_atom": -1.167, "structure_is_from": "the Materials Project"}, {"formula": "Rb4IrO4", "space_group": "C2/m", "share_of_atoms": 0.375, "formation_energy_eV_per_atom": -1.343, "structure_is_by_analogy": true}, {"formula": "Ir", "share_of_atoms": 0.125}], "energy_above_that_mixture_meV_per_atom": 49}, "notes_on_the_results": {"notes": ["Without a U, the gap in r²SCAN of a compound with moments on an open d shell can be several times too narrow."]}, "run_times": {"relaxation_and_ground_state": ["The learned potential PET-MAD, first guess at the structure, which DFT may not use (12 atoms): 15 s on 4 vCPUs (AMD EPYC).", "r²SCAN single point, 11 runs: from 8 s (12 atoms, 36 k-points, light settings) to 31 s (12 atoms, 140 k-points, spin-polarised) on 4 vCPUs (Intel Xeon), summing to 3.4 min.", "r²SCAN single point, 4 runs (spin-polarised): from 11 s (24 atoms, 3×3×3 k-mesh, light settings) to 23 s (24 atoms, 72 k-points) on 16 vCPUs (Intel Xeon), summing to 66 s.", "r²SCAN relaxation (12 atoms, 36 k-points, spin-polarised, 6 steps): 16 s on 16 vCPUs (Intel Xeon).", "r²SCAN single point with band energies, 3 runs (24 atoms, spin-polarised): from 7 s (12 k-points, bands at 15 k-points) to 3.3 min (72 k-points, bands at 56 k-points) on 16 vCPUs, summing to 4.8 min.", "r²SCAN+SOC single point with band energies, 2 runs (24 atoms, 12 k-points): 52 s (bands at 15 k-points) and 65 s (with a search for the band edges over many further k-points) on 16 vCPUs (Intel Xeon).", "Together these used 2.4 vCPU-hours."]}}